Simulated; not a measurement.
{"formula": "InRhPuO6", "space_group": "P-31c", "property": "refractive index and optical absorption", "method": {"name": "r²SCAN by independent particles, moved to HSE06's gap, without excitons, local fields, phonons or spin–orbit coupling", "program": "dft", "known_error": "In our test on PbTe, whose gap spin–orbit coupling nearly closes, this method falsely made it a solar cell of 28% efficiency."}, "notes": ["Spin–orbit coupling, which is left out, splits a partly filled f shell, and may change the gap and this spectrum markedly.", "The onsets share the error of HSE06's gap. We have no test on such magnets, and in our tests on four magnetic dioxides of actinides HSE06 missed the measured gap by 0.3 eV on average.", "The remaining notes are on the crystal's structure and ground state.", "A partly filled 5f shell has several states in r²SCAN, and a calculation can end in one that is up to 0.1 eV per atom above the lowest, with another gap and another ranking of the magnetic orders.", "r²SCAN puts the filled 5f levels of plutonium too high and the empty ones too low, so the real gap may be much wider than r²SCAN's, as it was by 1.5 to 2 eV in our tests of three dioxides.", "The ground state's two gaps alone don't show whether spin–orbit coupling has inverted the bands.", "With spin–orbit coupling a gap in r²SCAN is usually too narrow, unless the bands are inverted, so it needn't be nearer the real one than the gap without.", "r²SCAN can choose the wrong magnetic order, or give one to a crystal that really has none."], "caution": "Some of these results are doubtful; see the notes after them.", "structure": {"cell": {"a": 5.211, "c": 9.488}, "sites": [["In", "2b", 0, 0, 0], ["Rh", "2c", "1/3", "2/3", 0.25], ["Pu", "2d", "2/3", "1/3", 0.25], ["O", "12i", 0.0109, 0.3491, 0.1306]], "relaxed_in": "r²SCAN", "starting_structure": "a calculated one from the Alexandria database"}, "values": {"refractive_index_at_long_wavelengths": 2.68, "electronic_permittivity": 7.19, "refractive_index_at_589_nm": 3.07, "refractive_index_at_589_nm_by_polarisation": {"across c": 3.32, "along c": 2.53}, "birefringence_at_long_wavelengths": 0.538, "birefringence_at_589_nm": 0.786, "abbe_number": null, "onset_of_direct_absorption_at_1_per_μm_eV": 1.85, "onset_above_band_gap_eV": 0.05, "onset_of_direct_absorption_at_10_per_μm_eV": 1.88, "direct_absorption_at_589_nm_per_μm": 12, "efficiency_of_an_ideal_solar_cell_0.5_μm_thick_by_direct_absorption_percent": 25.1}, "ground_state": {"method": "r²SCAN", "program": "dft", "energy_above_hull_meV_per_atom": 99, "magnetic_order": "antiferromagnetic", "kind_of_order_is_decided_in_this_method": false}, "notes_on_the_results": {"notes": ["Spin–orbit coupling takes much of r²SCAN's gap, so this spectrum, which lacks it, may be far from the real one.", "Every transition is moved up by 1.28 eV, which makes the least direct gap 1.85 eV, as in HSE06. The band gap in HSE06 is 1.80 eV, and without phonons nothing is absorbed between the two.", "The transition across r²SCAN's least direct gap, at A, is weak: its Kane energy 2|p|²/m is 0.04 eV, as a mean over polarisations (0.06 across c and 0.00 along c). That is summed over the 2 transitions within about 0.03 eV of the lowest. No transition at that point up to 3.0 eV higher has a mean Kane energy of 1 eV. But absorption is strong just above that gap, so the transition across the least direct gap doesn't describe the edge.", "Some polarisation reaches 1 per μm at 1.85 eV, and at 2.25 eV all of them do, a spread of 0.40 eV. By axis, it is first reached at 1.85 eV across c and 2.25 eV along c.", "Up to 9 eV, the mean ε₂, smoothed by 0.1 eV, has 6 peaks, of which the lowest in energy and the most prominent are 3.2 at 2.0 eV, 6.2 at 3.2 eV, 6.3 at 4.6 eV and 7.3 at 7.5 eV.", "Light of 589 nm lies above the direct gap, so the index there is the real part of a complex one, which we haven't tested and which can change fast with the wavelength. The mean index doesn't rise from 656 nm to 486, where it is 3.39 and 3.16, so it has no Abbe number.", "Sunlight (AM1.5G) offers 19.6 mA/cm² above the band gap of 1.80 eV, of which a film 500 nm thick on a mirror, with no reflection at its front, absorbs 18.2 by direct transitions. With only the radiative loss of a perfect absorber with that gap, a film's efficiency would be 25.1%. That is as uncertain as the absorption near the edge.", "The shift exceeds the gap that it corrects, so the strength of the absorption near the edge is uncertain. Where that absorption is strong, the index is uncertain too, even at long wavelengths. In a magnet one shift for all transitions is crude, and those within an ion's own shell, which colour many such crystals, are missing. With Pu, spin–orbit coupling could lower the edge by anything from almost nothing to about 1.2 eV, and no value from this spectrum is corrected for that. If p, d or f levels of Pu form a band edge, spin–orbit coupling mixes them, which can brighten a weak or forbidden transition, though not one that parity forbids, and can shrink the spread between polarisations. r²SCAN misplaces the f levels of Pu, so the transitions from or to them are unreliable.", "HSE06 can hold up moments and open a false gap in a compound of a 4d or 5d metal that is really a metal, as many ruthenates and molybdates are.", "The remaining notes are on the crystal's structure and ground state.", "The ground state's moments on plutonium are the spins alone, without the orbital moments that spin–orbit coupling brings. The real moments on plutonium, and their order, may be quite different, or they may vanish.", "The magnetic order is undecided, since the states that were compared may fill their orbitals differently."]}, "run_times": {"this_property": ["HSE06 single point with band energies, 2 runs (18 atoms, 48 k-points, bands at 4 k-points, spin-polarised): 3.5 to 9.5 min each on 16 vCPUs.", "PBEsol+U single point, 12 runs (18 atoms, 12 k-points, spin-polarised): 7 to 87 s each on 4 vCPUs (AMD EPYC), summing to 7.0 min.", "PBEsol+U search for the lowest filling of the orbitals (18 atoms, 12 k-points, spin-polarised, light settings): 40 s on 4 vCPUs (AMD EPYC).", "r²SCAN single point with independent-particle optics, 2 runs (18 atoms, 196 k-points, spin-polarised): 26 s (1 k-point for the optics, 57 empty bands) and 16 min (85 empty bands, k·p interpolation between the k-points) on 16 vCPUs.", "Together these used 8.5 vCPU-hours."]}}